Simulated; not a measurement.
{"formula": "Na3U2HfN6", "space_group": "C2/m", "property": "Bader charges", "method": {"name": "r²SCAN, with Bader's analysis of the density", "program": "our DFT code", "known_error": "In our tests on over 100 crystals, our DFT code's and VASP's mean charges of an element differed by 0.01 e in the median, and by about 0.3 e at most, in perchlorates, where our DFT code's match a calculation with all the electrons."}, "notes": ["A Bader charge is not an oxidation state: in a salt it's usually smaller, and in an alloy it also counts how the atoms share the space.", "Our own script averages the atoms' charges, and gives any maximum of the density on a bond between two like atoms of a non-metal or metalloid to those atoms.", "Electrons between the atoms, as in an electride, count as an atom's unless the density has a maximum there.", "The values leave out spin–orbit coupling.", "The remaining notes are on the crystal's structure and ground state.", "A partly filled 5f shell has several states in r²SCAN, and a calculation can end in one that is up to 0.1 eV per atom above the lowest, with another gap and another ranking of the magnetic orders. In our tests, r²SCAN's volumes for metals with moments on uranium ran from 4% too small to 7% too large. In our tests against measurement, r²SCAN bound U₂N₃ too strongly, by 0.12 to 0.15 eV per atom, though it had UN's formation energy right.", "The ground state's two gaps alone don't show whether spin–orbit coupling has inverted the bands.", "r²SCAN can give a metal moments that are too large, or that the real one lacks, and can choose the wrong order."], "caution": "The crystal's structure or ground state is in some doubt; see the notes after the results.", "structure": {"cell": {"a": 5.885, "b": 10.196, "c": 5.972, "beta": 109.14}, "sites": [["Na", "2a", 0, 0, 0], ["Na", "4g", 0, 0.3366, 0], ["U", "4h", 0, 0.1667, 0.5], ["Hf", "2d", 0, 0.5, 0.5], ["N", "4i", 0.2281, 0, 0.6874], ["N", "8j", 0.2295, 0.3328, 0.6868]], "relaxed_in": "r²SCAN", "starting_structure": "a calculated one from the Alexandria database"}, "values": {"mean_charges_e": {"Na": 0.84, "U": 2.43, "Hf": 2.38, "N": -1.63}, "mean_basin_volumes_Å3": {"Na": 8.8, "U": 15.9, "Hf": 11.4, "N": 16.6}}, "ground_state": {"method": "r²SCAN", "program": "our DFT code", "energy_above_hull_meV_per_atom": 0, "magnetic_order": "antiferromagnetic", "kind_of_order_is_decided_in_this_method": false}, "notes_on_the_results": {"notes": ["The remaining notes are on the crystal's structure and ground state.", "The ground state's moments on uranium are the spins alone, without the orbital moments that spin–orbit coupling brings. The real moments on uranium, and their order, may be quite different, and in many such metals they vanish.", "The magnetic order is undecided, since the lowest states are too close to rank with confidence.", "The ground state's Fermi level lies about 0.3 eV above a gap of about 1.0 eV, with 2 electrons between them for every 24 atoms. DFT can miss strong correlation in the 5f bands of uranium, so the real states at the Fermi level may be quite different."]}, "run_times": {"this_property": ["Our DFT code, r²SCAN single point with Bader charges (24 atoms, 324 k-points, spin-polarised): 3.6 min on 16 vCPUs (Intel Xeon)."]}}